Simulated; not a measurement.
{"formula": "Ca2Ag2Sn3", "space_group": "Cmcm", "property": "relaxed structure and formation energy", "method": {"name": "r²SCAN", "program": "dft", "known_error": "On alloys and other crystals with few anions or none in our tests, it missed measured formation enthalpies by 0.05 eV per atom and volumes by 1.5% on average. Its competing phases and elements may have used any of our builds. Put on one zero, their energies agreed within 0.13 meV per atom in nine of ten, but about one magnetic run in fifty ended in another state."}, "notes": ["A learned potential took the relaxation's first steps, and DFT finished it. No distortion of lower symmetry was looked for, except any that an order of spins or orbitals brings, so the crystal may be unstable against one.", "The values with spin–orbit coupling rest on a further run, with no atom moved. All the others leave it out.", "The hull is built from a list of measured and predicted phases of these elements, in the same method. Most of those were relaxed by a learned potential and then loosely by DFT, which in a few left the potential's cell as it was.", "In our tests the cohesive energies of 22 transition metals missed by 0.4 eV per atom on average, and a compound carries its elements' errors in proportion.", "The states at the Fermi level are averaged over about 0.1 eV.", "A label such as Ca1 counts that element's sites, in the structure's order.", "The formation energy is relative to fcc Ca, fcc Ag and grey Sn.", "Our list of phases has no other structure of this formula, so none was compared.", "r²SCAN puts grey tin, the reference for Sn, about 0.1 eV per atom too far below white tin, the metal (against the real difference in Mehl et al., arXiv:2010.07168). So a metal's formation energy can be about 0.1 eV too high for each Sn atom, as our fit to measured intermetallics also finds, with a wide scatter. That changes its energy above the hull only where elemental Sn is a competing phase."], "structure": {"cell": {"a": 4.683, "b": 20.311, "c": 7.537}, "sites": [["Ca", "4c", 0, 0.0522, 0.25], ["Ca", "4c", 0, 0.8404, 0.25], ["Ag", "8f", 0, 0.3054, 0.5553], ["Sn", "4c", 0, 0.2225, 0.25], ["Sn", "8f", 0, 0.4347, 0.0625]], "relaxed_in": "r²SCAN", "before_relaxation": {"source": "a calculated one from the Alexandria database", "space_group": "Cmcm", "cell": {"a": 4.692, "b": 20.506, "c": 7.588}, "sites": [["Ca", "4c", 0, 0.0508, 0.25], ["Ca", "4c", 0, 0.84, 0.25], ["Ag", "8f", 0, 0.3047, 0.5517], ["Sn", "4c", 0, 0.22, 0.25], ["Sn", "8f", 0, 0.4344, 0.0614]]}}, "values": {"formation_energy_eV_per_atom": -0.455, "energy_above_hull_meV_per_atom": 30, "cohesive_energy_eV_per_atom": 3.27, "band_gap_eV": 0.0, "states_at_fermi_level_per_eV_per_atom": 0.35, "unenhanced_sommerfeld_coefficient_mJ_per_K2_per_mol_of_atoms": 0.83, "density_g_per_cm3": 6.04, "volume_Å3_per_atom": 25.6, "magnetic_order": "none", "formation_energy_with_spin_orbit_eV_per_atom": -0.456, "band_gap_with_spin_orbit_eV": 0.0, "states_at_fermi_level_with_spin_orbit_per_eV_per_atom": 0.35, "dimensions_of_bonding": 3, "is_polar": false, "nearest_neighbours_Å": {"Ag–Sn": 2.77, "Ca–Ag": 3.31, "Ca–Sn": 3.33}, "neighbours": {"Ca1": "9 Sn (4 at 3.33, 1 at 3.46 and 4 at 3.63 Å)", "Ca2": "6 Ag (2 at 3.31 and 4 at 3.36 Å) and 6 Sn (4 at 3.34 and 2 at 3.35 Å) [2 more Sn at 3.98 Å]", "Ag": "4 Sn (1 at 2.77, 2 at 2.82 and 1 at 2.85 Å), 3 Ag (1 at 2.94 and 2 at 3.35 Å) and 3 Ca (1 at 3.31 and 2 at 3.36 Å)", "Sn1": "6 Ag (4 at 2.82 and 2 at 2.85 Å) and 3 Ca (2 at 3.35 and 1 at 3.46 Å) [2 more Ca at 3.98 Å]", "Sn2": "1 Ag at 2.77 Å, 2 Sn at 2.81 and 2.83 Å and 6 Ca (2 at 3.33, 2 at 3.34 and 2 at 3.63 Å)"}, "lowest_mixture_of_other_formulas": [{"formula": "CaAgSn", "space_group": "Imm2", "share_of_atoms": 0.857, "formation_energy_eV_per_atom": -0.566, "structure_is_by_analogy": true}, {"formula": "Sn", "share_of_atoms": 0.143}], "energy_above_that_mixture_meV_per_atom": 30}, "notes_on_the_results": {"notes": ["The relaxed crystal is itself among the listed phases, one from Alexandria.", "No moments survive from a start with parallel spins."]}, "run_times": {"relaxation_and_ground_state": ["The learned potential PET-MAD, first guess at the structure, which DFT may not use (14 atoms): 9 s on 4 vCPUs (AMD EPYC).", "r²SCAN single point, 2 runs (14 atoms): 18 s (36 k-points, spin-polarised) and 19 s (135 k-points, light settings) on 4 vCPUs (AMD EPYC).", "r²SCAN single point, 2 runs (14 atoms): 11 s (135 k-points, spin-polarised, light settings) and 14 s (288 k-points) on 16 vCPUs (AMD EPYC).", "r²SCAN relaxation (14 atoms, 135 k-points, 5 steps): 16 s on 16 vCPUs (AMD EPYC).", "r²SCAN single point with band energies (14 atoms, 120 k-points, bands at 152 k-points): 26 s on 16 vCPUs (AMD EPYC).", "r²SCAN single point with density of states (14 atoms, 48 k-points, 384-point k-mesh for the density of states): 16 s on 16 vCPUs (AMD EPYC).", "r²SCAN+SOC single point with density of states (14 atoms, 48 k-points, 384-point k-mesh for the density of states): 47 s on 16 vCPUs (AMD EPYC).", "Together these used 38 vCPU-minutes."]}}